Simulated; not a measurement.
{"formula": "NbCoB", "space_group": "Pnma", "property": "orbital make-up of the electronic states", "method": {"name": "r²SCAN, with Löwdin's projections of the states", "program": "our DFT code", "known_error": "In our tests on 61 crystals, our DFT code and VASP agreed within 0.05 eV on a centre and 1 point on a share nine times in ten, but another choice of orbitals often changes a share by 10 to 60% of itself, and typically moves a centre by 0.1 eV, or by 0.3 for an early metal's d and 0.7 for a metal's p."}, "notes": ["Our DFT code projects the states on free atoms' orbitals, made orthogonal by Löwdin's method, and our own script averages over energy, so counts and shares are approximate.", "A shell's centre is the mean energy of the middle 80% of its filled states, over all its element's atoms, and its marks are the means around their 10% and 90% points. Its count includes its share of the bonds, so a formally empty shell has one too.", "Energies are from the Fermi level, and states are counted down to −12 eV, or −17 for Nb 4d and B 2p. A shell may have gaps between its marks, so its centre is a mean and needn't be a level. Weight in a distant band can pull a mark far out, and the centre too.", "Densities of states are of both spins, and are converged to about 5%, except beside narrow peaks and in dips. Those at the Fermi level are averaged over about 0.1 eV, so beside a steep edge they take in its tail.", "The rest of the states lies in shells that aren't named, such as most elements' outer s, or in no orbital, as between the atoms. Most metals' empty p shells aren't projected on, so their neighbours' counts and shares take in part of that weight.", "The remaining notes are on the crystal's structure and ground state.", "r²SCAN puts the magnetic metals Cr, Fe and Co too low in energy beside many of their compounds, so one that has been made can seem unstable, most of all where that element is among its competing phases."], "caution": "The crystal's structure or ground state is in some doubt; see the notes after the results.", "structure": {"cell": {"a": 5.809, "b": 3.331, "c": 6.728}, "sites": [["Nb", "4c", 0.023, 0.25, 0.1821], ["Co", "4c", 0.1428, 0.25, 0.5602], ["B", "4c", 0.2752, 0.25, 0.8819]], "relaxed_in": "r²SCAN", "starting_structure": "a calculated one from the Open Quantum Materials Database"}, "values": {"filled_shells": {"Nb 4d": {"electrons_per_atom": 4.1, "centre_eV": -2.9, "lower_mark_eV": -6.7, "upper_mark_eV": -0.6}, "Co 3d": {"electrons_per_atom": 7.8, "centre_eV": -2.15, "lower_mark_eV": -4.3, "upper_mark_eV": -0.6}, "B 2p": {"electrons_per_atom": 2.7, "centre_eV": -3.54, "lower_mark_eV": -5.6, "upper_mark_eV": -1.2}}, "states_at_the_fermi_level_per_eV_per_atom": 0.67, "mean_states_per_eV_per_atom_in_ranges_from_the_fermi_level": {"−1.5 to 0 eV": 0.91, "−0.3 to 0 eV": 0.75, "0 to 0.3 eV": 0.66, "0 to 1.5 eV": 0.48}, "shares_at_the_fermi_level_percent": {"Co 3d": 52, "Nb 4d": 34, "B 2p": 10, "the rest": 4}, "states_at_the_fermi_level_per_eV_per_atom_of_its_element": {"Nb 4d": 0.68, "Co 3d": 1.05, "B 2p": 0.2}}, "ground_state": {"method": "r²SCAN", "program": "our DFT code", "energy_above_hull_meV_per_atom": 47, "magnetic_order": "ferromagnetic", "kind_of_order_is_decided_in_this_method": false}, "notes_on_the_results": {"notes": ["Within 1.5 eV of the Fermi level the density of states, per eV and atom and averaged over about 0.1 eV, is highest (1.10) at −0.85 eV. Within 1.5 eV of the Fermi level it is lowest (0.29) at +0.60 eV.", "The remaining notes are on the crystal's structure and ground state.", "Another structure of this formula, one built by analogy with a form of NbFeB, in space group P-62m, lies 38 meV per atom below the crystal.", "The magnetic order is undecided, since the lowest states are too close to rank with confidence. DFT often gives a metal weak moments that the real one lacks, so this one's may not be real."]}, "run_times": {"this_property": ["Our DFT code, r²SCAN single point with density of states (12 atoms, 396 k-points, 2,400-point k-mesh for the density of states, spin-polarised): 53 s on 16 vCPUs (AMD EPYC)."]}}